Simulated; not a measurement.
{"title": "H* + H* → H₂(g), at neighbouring atoms of two dimers in one row (Si–H and Si–H) on Si(001)-2×1, with one As atom in the nearest like top site that isn't bonded to the site", "sort": "recombinative desorption", "process": "epitaxy on Si from the vapour, or its doping, pretreatment or contamination", "equation": "H* + H* → H₂(g)", "surface": "Si(001)-2×1, with one As atom in the nearest like top site that isn't bonded to the site: rows of dimers, eight to a cell. It is clean but for the reacting site. The site is neighbouring atoms of two dimers in one row (Si and Si), which each bear H. In the equation, * marks a group on the surface.", "series": [{"series": "recombinative desorption, as a guest atom changes (reaction: H* + H* → H₂(g); crystal: Si; face: (001)-2×1; cover of the other sites: none; at neighbouring atoms of two dimers in one row (Si–H and Si–H))", "what_changes": "a guest atom", "here": "with one As atom in the nearest like top site that isn't bonded to the site"}, {"series": "recombinative desorption, as the site changes (reaction: H* + H* → H₂(g); crystal: Si; face: (001)-2×1; cover of the other sites: none; a guest atom: with one As atom in the nearest like top site that isn't bonded to the site)", "what_changes": "the site", "here": "at neighbouring atoms of two dimers in one row (Si–H and Si–H)"}, {"series": "recombinative desorption, as the reaction changes (crystal: Si; face: (001)-2×1; cover of the other sites: none; site: neighbouring atoms of two dimers in one row; a guest atom: with one As atom in the nearest like top site that isn't bonded to the site)", "what_changes": "the reaction", "here": "H* + H* → H₂(g), at neighbouring atoms of two dimers in one row (Si–H and Si–H)"}, {"series": "recombinative desorption, as the cover of the other sites changes (reaction: H* + H* → H₂(g); crystal: Si; face: (001)-2×1; a guest atom: with one As atom in the nearest like top site that isn't bonded to the site; at neighbouring atoms of two dimers in one row (Si–H and Si–H))", "what_changes": "the cover of the other sites", "here": "none"}], "method": {"slab": "The slab has 7 atomic layers, and was built at the bulk's r²SCAN+rVV10 lattice constants. Its lowest two layers are held, as is the underside's ending of H. The top's reconstruction and cover were chosen, and weren't tested against others. For this record DFT relaxed all but the 64 held atoms of the slab's 146 (Si₁₁₁AsH₃₄), in a periodic cell of 15.37 by 15.37 Å at 90° (2.36 nm²) that is 22.5 Å high.", "dft": "Plane-wave PAW DFT in our DFT code, with a cutoff of 510 eV (around which the plane waves fade out), the single k-point (0.25, 0.25), Gaussian smearing of 0.02 eV and a dipole correction. Each gas is one molecule in a box, at the same cutoff. Structures were converged on r²SCAN+rVV10's own forces, to 0.03 eV/Å unless a doubt says otherwise, by our optimiser, in which a learned potential only chooses the next point. Each energy is then a single point with a search for lower electronic states, magnetic ones included. The values in HSE06-D3(BJ), rev-vdW-DF2 and RPBE are such single points on r²SCAN+rVV10's structures, and not those methods' own minima or saddles. RPBE has no dispersion term, so can put a state that dispersion binds, as it does a large adsorbed molecule, far too high.", "search": "Paths were searched with the potential PET-MAD (PET-MAD-S 1.6, learned from r²SCAN without spin), with D3(BJ) added. From 1 choice of reacting atoms it relaxed 95 poses with the bonds half made, tried to climb from 1 of them to saddles, and drove the bonds from 10 other starts, and found 11 paths, repeats included. One of the lowest paths was then tried in DFT. Each saddle has a negative curvature in DFT, and was followed down on both sides. A lower path, or another reaction altogether, may exist.", "zero_point_terms": "They are harmonic, from the vibrations of 9 atoms at and around the reacting bonds, with all the others held. Each is for r²SCAN+rVV10's own states, and needn't suit a method whose value is between others.", "warnings": "The optimiser's points go through the program's interface for dynamics, which can warn of a trajectory's energy whenever the search jumps to an unrelated structure. A real change of electronic state at a given structure shows against its single point, and is then listed as a doubt."}, "known_errors": ["This sort of step missed our check against measurements. Against 6 measured barriers to the desorption of H₂ from Si, Ge and diamond, and of HCl and HBr from Ge, with zero-point terms added and the lowest of our mechanisms for each, r²SCAN+rVV10 was off by 0.33 eV on average (15% of their mean size), and too high in 4. On the same structures the error was 0.34 eV (15%) in HSE06-D3(BJ), 0.43 eV (19%) in rev-vdW-DF2, 0.49 eV (21%) in RPBE. Of 8 differences over 0.3 eV between those cases, r²SCAN+rVV10 had the right sign in 8, and was off by 0.63 eV (39%) on average. Most of the references rest on desorption peaks with an assumed prefactor, and are uncertain by about 15%. The largest misses, on diamond, are each for one mechanism. ", "In 94 random steps of this kind, a second search with two to four times the tries found a path more than 0.1 eV lower, or one with no barrier, in 6, where barriers averaged 1.0 eV. Six slower ones hadn't ended, and neither search can find a mechanism that wasn't among its routes.", "On our structures, mostly of non-metals, VASP's single points repeated 133 of r²SCAN+rVV10's barriers to 0.008 eV on average (1% of their mean size), and 159 reaction energies to 0.012 eV (1%). A finer k-mesh moved such values by under 0.01 eV on average (under 1%), and by 0.17 eV at most.", "Energies are electronic ones, extrapolated to no smearing, with no zero-point, thermal or entropy terms and no spin–orbit coupling. They hold for this slab and coverage, and the slab's size wasn't varied for this case."], "doubts": ["Some of these results are doubtful; see the notes after them."], "reacting_bonds": {"site_and_mechanism": "the two groups join and leave", "bonds_to_form": ["H145–H146"], "bonds_to_break": ["Si11–H145", "Si15–H146"]}, "outcome": "One saddle was found on the path.", "values": [{"quantity": "barrier", "definition": "The energy of the saddle less that of the surface before the step.", "eV": {"r²SCAN+rVV10": 2.28, "HSE06-D3(BJ)": 2.25, "rev-vdW-DF2": 2.04, "RPBE": 2.08}, "agreement": "The slab's 3 methods with dispersion span 0.24 eV, or 11% of r²SCAN+rVV10's value.", "zero_point_term_to_add_eV": {"r²SCAN+rVV10": -0.1}}, {"quantity": "reverse barrier", "definition": "The energy of the saddle less that of the path's end.", "eV": {"r²SCAN+rVV10": 0.14, "HSE06-D3(BJ)": 0.15, "rev-vdW-DF2": 0.06, "RPBE": 0.15}, "agreement": "The slab's 3 methods with dispersion span 0.09 eV, or 64% of r²SCAN+rVV10's value.", "zero_point_term_to_add_eV": {"r²SCAN+rVV10": 0.03}}, {"quantity": "reaction energy", "definition": "The energy of the products apart less that of the surface before the step. It's negative where the step releases energy. The surface after is the lowest of 3 relaxed forms.", "eV": {"r²SCAN+rVV10": 2.03, "HSE06-D3(BJ)": 1.95, "rev-vdW-DF2": 1.6, "RPBE": 1.47}, "agreement": "The slab's 3 methods with dispersion agree on the sign, and span 0.43 eV, or 21% of r²SCAN+rVV10's value. RPBE, without dispersion, has the same sign as r²SCAN+rVV10.", "zero_point_term_to_add_eV": {"r²SCAN+rVV10": -0.16}}, {"quantity": "reaction energy before anything leaves", "definition": "The energy of the path's end less that of the surface before the step.", "eV": {"r²SCAN+rVV10": 2.14, "HSE06-D3(BJ)": 2.1, "rev-vdW-DF2": 1.98}, "zero_point_term_to_add_eV": {"r²SCAN+rVV10": -0.13}}, {"quantity": "desorption energy of what leaves", "definition": "The energy of the products apart less that of the path's end. It includes the surface's relaxation afterwards, and no barrier to it was searched for.", "eV": {"r²SCAN+rVV10": -0.11, "HSE06-D3(BJ)": -0.16}, "zero_point_term_to_add_eV": {"r²SCAN+rVV10": -0.04}}], "rate_constants": {"about": "log₁₀ of rates in s⁻¹ over one saddle at one site, by harmonic transition-state theory. Each takes its method's energies, and r²SCAN+rVV10's quantum vibrations of the atoms that the zero-point terms cover, with those under 50 cm⁻¹ raised to that. The spread is that of the methods with dispersion. It isn't the whole error, since tunnelling, other paths, anharmonic motion and the other atoms' entropy are left out. None is given where a barrier is too low for the theory, or from a molecule that the method binds by under 3kT. They haven't been checked against measurements, and aren't rates of growth or etching.", "tables": [{"of": "From the surface before the step over the saddle.", "rates": [{"celsius": 400, "log10_per_second": {"r²SCAN+rVV10": -2.7, "HSE06-D3(BJ)": -2.5, "rev-vdW-DF2": -0.9, "RPBE": -1.3}, "spread_in_decades": 1.8}, {"celsius": 600, "log10_per_second": {"r²SCAN+rVV10": 1.1, "HSE06-D3(BJ)": 1.3, "rev-vdW-DF2": 2.5, "RPBE": 2.3}, "spread_in_decades": 1.4}, {"celsius": 800, "log10_per_second": {"r²SCAN+rVV10": 3.5, "HSE06-D3(BJ)": 3.7, "rev-vdW-DF2": 4.7, "RPBE": 4.5}, "spread_in_decades": 1.2}, {"celsius": 1000, "log10_per_second": {"r²SCAN+rVV10": 5.2, "HSE06-D3(BJ)": 5.3, "rev-vdW-DF2": 6.2, "RPBE": 6.0}, "spread_in_decades": 1.0}]}]}, "notes": ["HSE06-D3(BJ)'s values are less sure, since the program warned of the surface before the step, the saddle, the path's end and the surface after the step (dispersion reference change).", "rev-vdW-DF2's values are less sure, since the program warned of the saddle (changed order)."], "states": {"about": "All of these are r²SCAN+rVV10's, unless a key names another method. An atom's number is its place in the cell, and a bonded neighbour is any atom within about 1.3 times the sum of the covalent radii, which at a saddle can be a mere contact. Energies count from the surface before the step, with any arriving gas far away. An imaginary wavenumber is from DFT's curvature along a direction that the optimiser's model gave, so its size is a lower limit. Stiff vibrations are the harmonic ones above 1300 cm⁻¹, of the atoms around the reacting bonds alone. Bader's charges are left out where their basins were doubtful, and on a slab with covalent bonds between like atoms, where their signs can mislead. Löwdin's are on another scale, and are too positive by the electrons that their orbitals miss, as their mean shows. Atoms' moments are Hirshfeld's. A slab's gap and edges are those of the whole thin slab at its k-points, surface states and underside included, so they aren't the material's own. Those points omit Γ, so they can overstate even the slab's gap, and serve only to compare states. Where a molecule has no bound empty level, its LUMO is a state of its box. The dipole is the whole cell's, and is positive where its positive end is on top.", "in_order": [{"state": "the surface before the step", "is": "a minimum", "energy_eV": 0.0, "lengths_Å": {"H145–H146": 3.87, "Si11–H145": 1.49, "Si15–H146": 1.49}, "stiff_vibrations_per_cm": [2164, 2166], "bonded_neighbours_Å": {"Si11": "H145 1.49, Si27 2.36, Si23 2.36, Si12 2.40", "Si15": "H146 1.49, Si27 2.36, Si31 2.36, Si16 2.40", "H145": "Si11 1.49", "H146": "Si15 1.49"}, "loewdin_charges_e": {"Si11": 0.16, "Si15": 0.17, "H145": -0.04, "H146": -0.04, "mean of all atoms": 0.04}, "moments_muB": {"cell": 1.0, "Si16": 0.56, "Si8": 0.55, "Si12": -0.54}, "gap_eV": {"r²SCAN+rVV10": 0.62, "HSE06-D3(BJ)": 0.98}, "band_edges_from_the_vacuum_eV": {"r²SCAN+rVV10": {"highest_filled": -5.25, "lowest_empty": -4.63}, "HSE06-D3(BJ)": {"highest_filled": -5.4, "lowest_empty": -4.42}}, "dipole_e_Å": -0.21}, {"state": "the path's start", "is": "a minimum", "energy_eV": 0.0, "lengths_Å": {"H145–H146": 3.87, "Si11–H145": 1.49, "Si15–H146": 1.49}}, {"state": "the saddle", "is": "a saddle", "energy_eV": 2.28, "lengths_Å": {"H145–H146": 0.82, "Si11–H145": 2.2, "Si15–H146": 2.19}, "angles_deg": {"Si11–H145–H146": 132, "Si15–H146–H145": 131}, "imaginary_wavenumber_per_cm": 355, "stiff_vibrations_per_cm": [2878], "bonded_neighbours_Å": {"Si11": "Si27 2.33, Si12 2.36, Si23 2.38", "Si15": "Si27 2.33, Si16 2.37, Si31 2.37", "H145": "H146 0.82", "H146": "H145 0.82"}, "loewdin_charges_e": {"Si11": 0.01, "Si15": 0.05, "H145": 0.02, "H146": 0.01, "mean of all atoms": 0.04}, "moments_muB": {"cell": 1.0, "Si8": 0.55, "Si16": 0.53, "Si12": -0.5, "Si15": -0.18}, "gap_eV": {"r²SCAN+rVV10": 0.58, "HSE06-D3(BJ)": 0.91}, "dipole_e_Å": -0.23}, {"state": "the path's end", "is": "a minimum", "energy_eV": 2.14, "lengths_Å": {"H145–H146": 0.74, "Si11–H145": 3.41, "Si15–H146": 3.35}, "stiff_vibrations_per_cm": [4373], "bonded_neighbours_Å": {"Si11": "Si12 2.32, Si27 2.34, Si23 2.34", "Si15": "Si16 2.33, Si27 2.34, Si31 2.34", "H145": "H146 0.74", "H146": "H145 0.74"}, "loewdin_charges_e": {"Si11": 0.02, "Si15": 0.04, "H145": 0.04, "H146": 0.04, "mean of all atoms": 0.04}, "moments_muB": {"cell": 1.0, "Si8": 0.55, "Si16": 0.47, "Si11": 0.45, "Si15": -0.45}, "gap_eV": {"r²SCAN+rVV10": 0.54, "HSE06-D3(BJ)": 0.88}, "dipole_e_Å": -0.23}, {"state": "the surface after the step", "is": "a minimum", "bonded_neighbours_Å": {"Si11": "Si12 2.31, Si27 2.38, Si23 2.39", "Si15": "Si31 2.34, Si27 2.34, Si16 2.34"}, "loewdin_charges_e": {"Si11": -0.13, "Si15": 0.24, "mean of all atoms": 0.04}, "moments_muB": {"cell": 1.0, "Si8": 0.56}, "gap_eV": {"r²SCAN+rVV10": 0.6, "HSE06-D3(BJ)": 0.97}, "band_edges_from_the_vacuum_eV": {"r²SCAN+rVV10": {"highest_filled": -5.32, "lowest_empty": -4.72}, "HSE06-D3(BJ)": {"highest_filled": -5.48, "lowest_empty": -4.52}}, "dipole_e_Å": -0.32}, {"state": "the leaving gas", "is": "a molecule of H₂", "lengths_Å": {"H145–H146": 0.74}, "stiff_vibrations_per_cm": [4429], "bonded_neighbours_Å": {"H145": "H146 0.74", "H146": "H145 0.74"}, "loewdin_charges_e": {"H145": 0.04, "H146": 0.04, "mean of all atoms": 0.04}, "homo_lumo_gap_eV": {"r²SCAN+rVV10": 10.91, "HSE06-D3(BJ)": 11.49}}]}, "structures": {"about": "Positions in Å of the reacting groups and the atoms that hold them, with the vacuum along +z. The slab is periodic in its plane, so two bonded atoms may be printed a cell apart. The minima and saddles are r²SCAN+rVV10's.", "the path's start": "Si11 8.37 7.66 14.97; Si12 10.77 7.69 14.93; Si15 8.35 11.54 14.99; Si16 10.76 11.52 14.95; Si23 7.81 5.71 13.76; Si27 7.78 9.61 13.78; Si31 7.79 13.51 13.81; H145 7.85 7.65 16.37; H146 7.85 11.52 16.40", "the saddle": "Si11 8.38 7.72 14.95; Si12 10.74 7.70 14.89; Si15 8.38 11.47 14.92; Si16 10.75 11.51 14.92; Si23 7.81 5.72 13.80; Si27 7.77 9.59 13.69; Si31 7.78 13.51 13.84; H145 8.13 9.22 16.55; H146 8.14 10.03 16.55", "the path's end": "Si11 8.42 7.64 14.87; Si12 10.74 7.68 14.88; Si15 8.41 11.57 14.88; Si16 10.74 11.54 14.92; Si23 7.81 5.67 13.75; Si27 7.76 9.60 13.80; Si31 7.79 13.56 13.80; H145 7.86 9.28 17.80; H146 7.85 10.02 17.79"}, "notes_on_the_results": {"doubts": ["In at least one state a bare dimer is flat, with opposed spins, where the clean face's are buckled. ", "The products apart lie below the path's end, so the surface or the molecule has rearranged, and the desorption energy is no plain binding energy."]}, "run_times": ["relaxations with the learned potential PET-MAD and D3(BJ) (146 atoms): 62 s on 8 vCPUs (AMD EPYC).", "r²SCAN+rVV10 relaxation in our DFT code, with the learned potential PET-MAD choosing the steps, 5 runs (144 to 146 atoms): 278 to 862 s each on 16 vCPUs (AMD EPYC, Intel Xeon).", "r²SCAN+rVV10 single point in our DFT code, with a search for lower electronic states, 8 runs (144 to 146 atoms): 301 to 405 s each on 16 vCPUs (AMD EPYC, Intel Xeon).", "search for the step's paths with the learned potential PET-MAD and D3(BJ) (146 atoms): 724 s on 16 vCPUs (Intel Xeon).", "r²SCAN+rVV10 search for saddles and their ends in our DFT code, with the learned potential PET-MAD choosing the steps (146 atoms): 1,996 s on 16 vCPUs (AMD EPYC).", "r²SCAN+rVV10 relaxation of a molecule in our DFT code, with the learned potential PET-MAD choosing the steps (2 atoms): 13 s on 8 vCPUs (Intel Xeon).", "r²SCAN+rVV10 single point of a molecule in our DFT code, with a search for lower electronic states (2 atoms): 25 s on 8 vCPUs (Intel Xeon).", "rev-vdW-DF2 single point of a molecule in our DFT code, with a search for lower electronic states (2 atoms): 17 s on 8 vCPUs (Intel Xeon).", "RPBE single point of a molecule in our DFT code, with a search for lower electronic states (2 atoms): 11 s on 8 vCPUs (Intel Xeon).", "HSE06-D3(BJ) single point of a molecule in our DFT code, with a search for lower electronic states (2 atoms): 18 s on 8 vCPUs (Intel Xeon).", "rev-vdW-DF2 single point in our DFT code, with a search for lower electronic states (146 atoms): 248 s on 16 vCPUs (Intel Xeon).", "RPBE single point in our DFT code, with a search for lower electronic states (146 atoms): 176 s on 16 vCPUs (AMD EPYC).", "HSE06-D3(BJ) single point in our DFT code, with a search for lower electronic states (146 atoms): 18 s on one H200.", "rev-vdW-DF2 single points on 3 structures in our DFT code, with a search for lower electronic states (146 atoms): 988 s on 16 vCPUs (AMD EPYC).", "RPBE single points on 3 structures in our DFT code, with a search for lower electronic states (146 atoms): 516 s on 16 vCPUs (AMD EPYC).", "HSE06-D3(BJ) single points on 3 structures in our DFT code, with a search for lower electronic states (146 atoms): 68 s on one H200.", "r²SCAN+rVV10 force constants by finite differences in our DFT code, 4 runs (144 to 146 atoms): 1,839 to 5,417 s each on 16 vCPUs (AMD EPYC, Intel Xeon).", "r²SCAN+rVV10 force constants by finite differences in our DFT code (2 atoms): 49 s on 8 vCPUs (Intel Xeon)."]}